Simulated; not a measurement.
{"formula": "NiVF6", "space_group": "P-1", "property": "dielectric response", "method": {"name": "r²SCAN+U (U = 2.4 eV on Ni and 1 eV on V) finite displacements for the vibrations and the Born charges, by forces and Berry phases, and HSE06 perturbation theory for the electronic permittivity, at 0 K, in its magnetic order", "program": "dft", "known_error": "In our tests of this method on magnetic insulators in which HSE06 gave a value, most of them with a U, the electronic permittivity was typically 5% from the measured one (12 crystals, whose mean errors reached 10%), and the static one typically 7% (15, many measured at room temperature, whose mean errors reached 21%)."}, "notes": ["Perturbation theory here doesn't take r²SCAN with spin, so the electronic permittivity is HSE06's, on the same structure.", "The indices and the reflectance, at normal incidence, hold well below the gap and above the vibrations, and the polarisability is by Clausius and Mossotti's relation. A single permittivity is a mean over directions, and the single index and the reflectance follow from the mean electronic permittivity. The principal indices are listed lowest first, and the birefringence is their spread.", "Tensors have x along a and y in the plane of a and b, and a Born tensor is that of the atom at its site's listed position, with a row for each direction of the field. An element's sites are numbered in the structure's order.", "The listed frequencies are harmonic, at Γ and transverse, with each degenerate set given once. Stability away from Γ wasn't calculated.", "The remaining notes are on the crystal's structure and ground state.", "The crystal's structure is within 0.1 Å of space group R-3.", "In our tests on five chlorides and bromides, the gap in r²SCAN with a U was up to 1.5 eV too narrow. We have tested no fluoride, whose gap may be several eV too narrow.", "r²SCAN+U can choose the wrong magnetic order, or give one to a crystal that really has none.", "With a U, an order of the d orbitals can distort a crystal far more than it really does."], "caution": "Some of these results are doubtful; see the notes after them.", "structure": {"cell": {"a": 4.961, "b": 4.977, "c": 5.298, "alpha": 89.74, "beta": 62.12, "gamma": 60.35}, "sites": [["Ni", "1a", 0, 0, 0], ["V", "1g", 0, 0.5, 0.5], ["F", "2i", 0.1201, 0.141, 0.2649], ["F", "2i", 0.1266, 0.2608, 0.7432], ["F", "2i", 0.4791, 0.3783, 0.2542]], "relaxed_in": "r²SCAN+U (U = 2.4 eV on Ni and 1 eV on V)", "starting_structure": "a calculated one, made by putting other elements into a structure from the Materials Project or the Crystallography Open Database and relaxing it with the learned potential PET-OMat"}, "values": {"static_permittivity": 6.38, "electronic_permittivity": 2.66, "ionic_permittivity": 3.72, "refractive_index": 1.63, "principal_refractive_indices": [1.619, 1.624, 1.647], "birefringence": 0.028, "reflectance_below_the_gap": 0.057, "electronic_polarisability_Å3_per_formula_unit": 8.16, "static_permittivity_tensor": [[6.72, 0.28, -0.03], [0.28, 5.9, 0.36], [-0.03, 0.36, 6.52]], "electronic_permittivity_tensor": [[2.63, 0.01, 0], [0.01, 2.63, 0.01], [0, 0.01, 2.71]], "born_charges_e": [{"site": "Ni", "mean": 2.47, "tensor": [[2.39, -0.34, 0], [0.37, 2.39, 0.02], [-0.04, 0, 2.63]]}, {"site": "V", "mean": 4.66, "tensor": [[4.7, 0.54, -0.03], [-0.4, 4.56, 0.16], [0.04, 0.18, 4.71]]}, {"site": "F1", "mean": -1.2, "tensor": [[-1.28, -0.6, -0.67], [-0.56, -1.12, -0.58], [-0.67, -0.61, -1.21]]}, {"site": "F2", "mean": -1.16, "tensor": [[-0.63, 0.21, -0.15], [0.23, -1.62, 0.82], [-0.17, 0.81, -1.23]]}, {"site": "F3", "mean": -1.2, "tensor": [[-1.63, 0.29, 0.84], [0.34, -0.73, -0.33], [0.84, -0.3, -1.22]]}], "infrared_active_frequencies_cm-1": [178, 183, 202, 236, 242, 269, 355, 364, 392, 548, 554, 572], "permittivity_that_each_adds": [0.47, 0.14, 0.29, 0.39, 0.31, 0.29, 0.06, 0.12, 0.08, 0.54, 0.5, 0.54], "other_optical_frequencies_cm-1": [125, 132, 215, 291, 303, 317, 338, 498, 648], "highest_polar_longitudinal_frequency_cm-1": 738}, "ground_state": {"method": "r²SCAN+U", "program": "dft", "energy_above_hull_meV_per_atom": 0, "magnetic_order": "antiferromagnetic"}, "notes_on_the_results": {"notes": ["Of the 3.72 that the ions add to the mean permittivity, 0.54 comes from the vibration at 548 cm⁻¹ (kinetic energy 67% F and 33% V), 0.54 from that at 572 cm⁻¹ (62% F and 38% V) and 0.50 from that at 554 cm⁻¹ (66% F and 34% V). The lowest vibration that adds 0.1 or more is at 178 cm⁻¹ (85% F and 12% Ni), and adds 0.47. The polar vibrations' mean frequency, weighted by what each adds and taken over inverse squares, is 275 cm⁻¹.", "The lowest optical vibration's kinetic energy is 100% F, and the highest one's 100% F.", "Where the gap without exact exchange is narrow or closed, as it is here, HSE06's electronic permittivity can be far off.", "The structure's symmetry forbids piezoelectricity.", "For comparison, the crystal was relaxed again and calculated wholly in PBEsol, with a U of 6.2 eV on Ni and 2.4 eV on V. Its volume there is 3.4% larger. Its gap on the k-mesh is then 1.41 eV. That gives a mean electronic permittivity of 2.87 and a static one of 6.81, with the lowest vibration at 101 cm⁻¹. That relaxation, and any run in PBEsol with phonons or Berry phases, count in this record's times, but not in its values.", "The remaining notes are on the crystal's structure and ground state.", "The crystal's relaxation began in space group R-3 with 8 atoms in the primitive cell, and didn't keep that symmetry."]}, "run_times": {"this_property": ["r²SCAN+U finite-difference Γ-point phonons with their ground state (16 atoms, 120 k-points, spin-polarised): 14 min on 16 vCPUs (AMD EPYC).", "r²SCAN+U single point with Berry-phase polarisation, 25 runs (16 atoms, 280 k-points, spin-polarised): 26 to 76 s each on 16 vCPUs (AMD EPYC), summing to 23 min.", "HSE06 single point (16 atoms, 48 k-points, spin-polarised): 8.6 min on 16 vCPUs (AMD EPYC).", "HSE06 DFPT permittivity and Born charges with their ground state (16 atoms, 48 k-points, further k-points of its own for the field's response, spin-polarised): 4.2 min on 32 vCPUs (AMD EPYC).", "PBEsol+U single point, 4 runs (16 atoms, spin-polarised): from 6 s (24 k-points, light settings) to 19 s (60 k-points) on 4 vCPUs (AMD EPYC), summing to 43 s.", "PBEsol+U single point (16 atoms, 200 k-points, spin-polarised): 17 s on 16 vCPUs (AMD EPYC).", "PBEsol+U search for the lowest filling of the orbitals, 2 runs (16 atoms, 18 k-points, spin-polarised, light settings): 6 to 43 s each on 4 vCPUs (AMD EPYC).", "PBEsol+U relaxation (16 atoms, 60 k-points, spin-polarised, 10 steps): 18 s on 16 vCPUs (AMD EPYC).", "PBEsol+U single point with band energies, 2 runs (16 atoms, 200 k-points, spin-polarised): 14 s (bands at 14 k-points) and 23 s (bands at 134 k-points) on 16 vCPUs (AMD EPYC).", "PBEsol+U DFPT Γ-point phonons, permittivity and Born charges with their ground state (16 atoms, 108 k-points, further k-points of its own for the field's response, spin-polarised): 2.3 min on 16 vCPUs (AMD EPYC).", "Together these used 16 vCPU-hours."]}}